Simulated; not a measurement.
{"formula": "RhTi3Se6", "space_group": "R-3", "property": "electric field gradients and quadrupole couplings", "method": {"name": "r²SCAN", "program": "dft", "known_error": "In our tests on 74 crystals, 83 quadrupole couplings of various elements lay typically 10% from the measured ones, and within 25% four times in five, though small ones can be far off."}, "notes": ["The gradients are for atoms at rest. Vzz is the tensor's principal value of largest size. A coupling is the size of eQVzz/h, for the isotope's tabulated quadrupole moment Q (Stone, IAEA, INDC(NDS)-0833, 2021). A site's number counts its element's sites in the structure's order."], "caution": "Some of these results are doubtful; see the notes after them.", "values": {"sites": {"Rh": {"Vzz_1e21_V_per_m2": 1.09, "asymmetry": 0.0}, "Ti1": {"Vzz_1e21_V_per_m2": -1.19, "asymmetry": 0.0, "Vzz_axis": "along c", "isotope": "49Ti", "quadrupole_coupling_size_MHz": 7.09, "highest_NQR_line_MHz": 1.52}, "Ti2": {"Vzz_1e21_V_per_m2": -2.13, "asymmetry": 0.0, "Vzz_axis": "along c", "isotope": "49Ti", "quadrupole_coupling_size_MHz": 12.7, "highest_NQR_line_MHz": 2.73}, "Se": {"Vzz_1e21_V_per_m2": 12.4, "asymmetry": 0.16}}}, "structure": {"cell": {"a": 6.182, "c": 17.993}, "sites": [["Rh", "3a", 0, 0, 0], ["Ti", "3b", 0, 0, 0.5], ["Ti", "6c", 0, 0, 0.1674], ["Se", "18f", 0.0012, 0.3363, 0.0816]], "relaxed_in": "r²SCAN", "starting_structure": "a calculated one from the Alexandria database"}, "ground_state": {"method": "r²SCAN", "program": "dft", "energy_above_hull_meV_per_atom": 11, "magnetic_order": "none"}, "notes_on_the_results": {"notes": ["At Rh and Se, a coarser mesh of k-points may change the gradient by up to a quarter, or by 0.04 × 10²¹ V/m² where it is small."]}, "run_times": {"this_property": ["r²SCAN single point with electric field gradients, 2 runs (10 atoms): 18 s (11×11×11 k-mesh) and 25 s (13×13×13 k-mesh) on 16 vCPUs (AMD EPYC)."]}}